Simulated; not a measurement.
{"material": "amorphous Al₇₅Y₂₅ oxide", "nominal_atomic_percent": {"Al": 30.0, "O": 60.0, "Y": 10.0}, "how_its_cells_were_made": "The learned potential PET-MAD-S 1.6 cooled 6 melts of about 100 atoms (starting temperature 3300 to 3900 K) at 72 to 85 K/ps, with its pressure corrected to DFT's, to 45% of their starting temperature, and then to 300 K in a few ps. VASP, in r²SCAN+rVV10 without spin, then relaxed each glass's atoms and volume at 0 K. Springs kept the hot anions from pairing. So fast a quench leaves more disorder than a real glass has, and the composition may really crystallise or unmix.", "cell": "Number 2 of 6. One cell's values scatter about the glass's.", "atoms_in_the_cell": {"Al": 30, "O": 60, "Y": 10}, "structure": {"method": "A learned potential's quench, last relaxed in r²SCAN+rVV10 by our DFT code.", "cubic_cell_side_angstrom": 10.538, "positions_angstrom": {"Al": [[2.03, 4.25, 8.18], [5.42, 2.85, 7.1], [10.0, 10.3, 6.64], [9.37, 0.3, 3.35], [2.5, 8.77, 9.21], [4.55, 5.19, 4.88], [4.22, 9.4, 6.57], [3.66, 9.88, 0.95], [2.9, 3.54, 0.39], [4.13, 5.63, 2.08], [4.25, 2.71, 3.98], [9.38, 5.3, 1.96], [9.8, 5.39, 9.4], [5.42, 1.84, 10.1], [1.73, 6.19, 3.85], [9.01, 4.07, 4.71], [1.44, 6.43, 0.59], [0.85, 2.95, 2.73], [8.87, 8.6, 1.12], [9.43, 8.59, 8.81], [8.14, 1.33, 10.44], [7.09, 0.22, 7.63], [1.73, 3.82, 5.14], [3.71, 8.44, 3.71], [8.06, 2.93, 2.08], [6.94, 6.39, 2.51], [6.21, 7.39, 5.01], [4.77, 5.8, 7.89], [6.9, 1.63, 4.72], [1.1, 8.88, 2.5]], "O": [[8.53, 1.04, 1.72], [6.45, 1.59, 6.42], [9.64, 1.72, 9.63], [3.39, 0.3, 6.08], [2.12, 3.24, 6.8], [4.79, 3.49, 5.55], [4.25, 4.26, 3.17], [7.76, 0.22, 4.11], [7.02, 8.05, 3.43], [7.03, 2.59, 0.56], [1.12, 7.14, 2.21], [4.85, 0.58, 0.65], [5.57, 9.73, 7.58], [7.28, 9.21, 0.78], [5.79, 4.32, 8.01], [9.85, 9.23, 2.53], [4.8, 8.57, 5.08], [3.0, 8.46, 7.51], [7.87, 2.9, 3.9], [10.53, 8.82, 7.44], [2.11, 9.11, 3.93], [1.28, 4.56, 3.39], [7.62, 4.72, 1.8], [4.65, 1.98, 8.44], [4.63, 3.39, 0.17], [0.7, 0.99, 6.83], [10.53, 3.29, 5.2], [2.0, 10.46, 9.39], [10.08, 9.97, 4.91], [9.89, 9.24, 10.39], [7.9, 9.26, 8.36], [1.49, 7.41, 9.66], [9.13, 6.87, 8.78], [7.73, 7.41, 5.92], [2.09, 3.06, 9.43], [6.85, 0.91, 9.31], [8.59, 6.95, 1.64], [2.7, 5.38, 5.31], [8.38, 4.41, 9.16], [3.42, 6.76, 3.3], [8.68, 0.81, 7.03], [2.81, 5.31, 0.87], [9.12, 5.58, 3.77], [6.0, 5.9, 4.01], [0.31, 1.24, 3.06], [0.42, 4.96, 8.11], [5.57, 6.25, 1.33], [8.37, 4.16, 6.33], [10.49, 5.46, 0.47], [3.93, 8.71, 10.21], [5.22, 6.27, 6.27], [1.95, 9.88, 1.38], [0.65, 7.0, 5.04], [3.08, 5.62, 8.17], [4.42, 9.22, 2.39], [9.78, 3.5, 2.09], [2.5, 2.45, 4.18], [1.91, 2.52, 1.39], [5.45, 1.5, 3.67], [5.94, 6.62, 8.96]], "Y": [[9.7, 2.74, 7.48], [2.64, 1.33, 7.88], [7.58, 5.83, 7.43], [1.39, 6.98, 7.1], [9.21, 7.77, 4.41], [1.61, 0.55, 4.84], [6.43, 4.72, 10.39], [0.68, 0.87, 0.33], [6.06, 8.74, 9.55], [6.34, 10.19, 2.49]]}}, "density": {"method": "The volume that VASP's r²SCAN+rVV10 gave after the learned potential's quench.", "known_error": "It was 4% from the measured density (root mean square) in 45 oxide glasses and dense films.", "g_per_cm3": 3.77}, "thermal_conductivity": {"method": "Calculated by the harmonic theory of Allen and Feldman, in r²SCAN+rVV10 without spin, by our plane-wave PAW DFT code. That relaxed the cell's atoms again at its volume, to 0.003 eV/Å, and found its force constants by perturbation theory, at 500 eV and Γ. They were interpolated to 4×4×4 wavevectors, with the long-ranged forces of the Born charges. A mode's diffusivity sums its couplings to the others by the heat flux, and we gave that sum's delta function a Gaussian's standard deviation of 1.4 meV, which is four spacings of the lower half of the modes. The modes have Bose–Einstein statistics, and the structure is frozen at every temperature. Anharmonicity, the long free paths of sound waves, any electrons' heat and a film's interfaces are left out.", "known_error": "It usually reads low, and it failed its check on films. For about 55 bulk oxide glasses at room temperature, it gave a median 0.8 of the measured value, and 0.65 to 1.1 for eight in ten. About a quarter of those were measured as diffusivities, which we multiplied by our own heat capacities. For 19 oxide and nitride films the median was 0.8 too, but that range was 0.5 to 1.6, and it predicted the changes between one laboratory's films no better than assuming none. In–Zn and In–Ga–Zn oxides read 0.45 to 0.75, and no oxide of Hf or Zr could be checked. Other temperatures are nearly unchecked, and the cold values can be much lower still, as Si₃N₄'s was at 100 K.", "at_300_k_w_per_m_k": 1.17, "along_x_y_and_z_at_300_k_w_per_m_k": [1.23, 1.07, 1.19], "by_temperature_w_per_m_k": {"100 K": 0.488, "150 K": 0.737, "200 K": 0.926, "250 K": 1.06, "300 K": 1.17, "400 K": 1.3, "500 K": 1.37, "600 K": 1.42}}, "dielectric_response": {"method": "Perturbation theory in r²SCAN+rVV10 by our DFT code, on a shifted 2×2×2 mesh, with the ions' part from the harmonic modes at Γ. One soft mode can dominate that part in a cell.", "known_error": "These weren't themselves checked against measurements. In 356 oxide cells both constants were a median 2% above those of a method in VASP, whose static constant erred by about 25% against measured oxides. That one was 1.6 to 1.8 times too high for five of nine films with much La or Zr, and only 0.4 to 0.6 of the four highest measured constants, those of Nb₂O₅, SrTa₂O₆, LaLuO₃ and a bismuth borate.", "electronic_dielectric_constant": 3.11, "static_dielectric_constant": 11.0, "mean_born_charges_e": {"Al": 2.74, "O": -1.98, "Y": 3.65}}, "run_times": ["r²SCAN+rVV10 relaxation, perturbation theory with a field and Allen–Feldman sums in our DFT code (100 atoms): 409 s on 16 vCPUs (AMD EPYC)."]}